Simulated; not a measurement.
{"step": "MoOF4* + Al* → MoOF3* + AlF*", "face": "Mo(110)", "about": "Part of a network of reactions for the thermal atomic layer deposition of Mo on itself. The slab was cut from the crystal at rev-vdW-DF2's lattice (a = 3.149 Å), and is 6.7 Å thick, with its lowest 50% of atoms held. In rev-vdW-DF2's tests of this slab with Cl, CO and an adatom, a finer k-mesh than the energies' moved an energy of adsorption by up to 0.03 eV (1.5%), a wider cell (where the site was the same) by 0.02 eV (0.8%), and more held layers by 0.02 eV (0.9%), where the percentages are of those energies' mean size. ", "method": "Plane-wave PAW DFT in our DFT code. rev-vdW-DF2 made the structures and vibrations, from starts that learned potentials proposed, and r²SCAN+rVV10, optB88-vdW and RPBE are single points on those structures. optB88-vdW is close kin to rev-vdW-DF2, so their agreement shows little, and RPBE has no dispersion, so it binds large fragments too weakly. A star marks what is adsorbed. Each fragment is alone in its cell on a clean face, where a film that grows is crowded and rough. Energies are electronic, with no zero-point energy unless they say so. The slab is Mo64, with its lowest 32 atoms held, in a cell of 1.12 nm² by 22.5 Å, with a dipole correction. Its k-mesh is 2×2 shifted for structures and 3×3 for energies, which are extrapolated from a Gaussian smearing of 0.2 eV. Each energy had a search for lower electronic states. rev-vdW-DF2's also tested for a magnet, and the other methods have spin only where it found one. Wavenumbers are with the slab held still, so by the reduced mass the stretch of a bond to one of its atoms is too low, by up to about half where that atom is much the lighter. Reactants and products are each at their lowest found, and apart, from runs that aren't among those timed here. For a metal complex that any cycle doses, a whole silane, H2, O2, O3 and N2O, that is only among the forms in which it lands from the gas. Atoms count as bonded within 1.22 times the sum of their covalent radii plus 0.1 Å, and hollows of different stacking aren't told apart.", "search": "The learned potential PET-MAD began 18 scans and 40 guesses with the bonds half made, and refined the lowest, which it also tried at 24 other places. Another learned potential climbed from 32 copies of the lowest tops. DFT tried 2 of the lowest paths, and a lower one may exist. Moves between sites and conformers are taken to be faster than the step. One calculator jumped between all these structures, which is the likely cause of any warning on its trajectory's energy.", "known_errors": ["Against 15 barriers of small molecules on Ru, Rh, Ir and NiAl, derived from measurements (three are those of functionals that match molecular beams, one of them RPBE), the mean absolute error was 0.41 eV (46% of the mean size) in rev-vdW-DF2, 0.50 (55%) in r²SCAN+rVV10, 0.35 (39%) in optB88-vdW and 0.16 (18%) in RPBE. On average rev-vdW-DF2 put the 7 from the gas 0.56 eV (77%) too low, the 5 splittings on the surface 0.29 eV (31%) too low and the 3 recombinations 0.28 eV (22%) too high. In rev-vdW-DF2, 29 differences between them of over 0.2 eV (0.87 on average) were 58% off, and 86% had the right sign. So rev-vdW-DF2 missed our pass mark (0.2 eV and 25%, with differences under 50% off and 85% right in sign). RPBE met it. Trends between faces are barely tested. No measured case had a halogen, a precursor or a large ligand, or was on Mo or a silicide.", "In all 26 whole reactions that were checked against tabulated enthalpies (of metal halides, carbonyls and RuO₄), all four methods put the way from the gaseous precursor to the film too far uphill, by a mean 1.6 to 1.9 eV a molecule (47% to 57% of the mean size). Their spread doesn't show this error, and how it's shared among the steps is unknown.", "A random 162 steps were searched again on PET-MAD alone, about three times as hard and from another seed. In rev-vdW-DF2 its top was over 0.1 eV lower (about 14% of a typical barrier) in 24, and that much higher in 11. Only 10 of the lower ones were converged saddles that lead to the products, and those were at most 0.5 eV lower.", "As a test of the program alone, VASP made r²SCAN+rVV10 single points on the same structures for 1099 steps of smaller fragments without spin. Its barriers differed from our DFT code's by a mean 0.004 eV (0.6% of their mean size), and by at most 0.03."], "outcome": "The top is a saddle that was converged on DFT's forces, with a negative curvature along its mode. DFT relaxations from its two sides gave the structures before and after it. Those could stop at 0.05 eV/Å, so either may be a shelf and no true minimum.", "top_above_the_reactants_eV": {"rev-vdW-DF2": 0.19, "r²SCAN+rVV10": 0.26, "optB88-vdW": 0.19, "RPBE": 0.25, "range": "0.07 eV, 31% of their mean size (0.07 eV without RPBE)"}, "reaction_energy_eV": {"rev-vdW-DF2": -1.26, "r²SCAN+rVV10": -1.19, "optB88-vdW": -1.27, "RPBE": -1.74, "range": "0.55 eV, 40% of their mean size (0.08 eV without RPBE)", "signs": "agree"}, "rates": {"about": "By transition-state theory, at kT/h over the highest in free energy of the top and the two sides, with no tunnelling, diffusion or count of equivalent paths. Where two fragments meet, a constant is per site, and is to be multiplied by both coverages. The adsorbate's atoms vibrate harmonically on a rigid slab, with imaginary modes and those under 50 cm⁻¹ raised to that, which understates the entropy of what is loosely bound.", "°C": [200, 300, 400], "forward": {"rev-vdW-DF2_zero_point_change_to_the_top_eV": -0.02, "rev-vdW-DF2_prefactor_over_the_top_at_300_°C_per_s": "5.0e+12", "log10_rate_constant_per_s": {"rev-vdW-DF2": [10.9, 11.2, 11.5], "r²SCAN+rVV10": [10.1, 10.6, 11.0], "optB88-vdW": [10.8, 11.2, 11.4], "RPBE": [10.2, 10.7, 11.0], "range": [0.8, 0.6, 0.5], "range_without_RPBE": [0.8, 0.6, 0.5]}}, "backward": {"rev-vdW-DF2_zero_point_change_to_the_top_eV": -0.02, "rev-vdW-DF2_prefactor_over_the_top_at_300_°C_per_s": "3.9e+11", "log10_rate_constant_per_s": {"rev-vdW-DF2": [-3.6, -1.0, 0.9], "r²SCAN+rVV10": [-3.6, -1.0, 0.9], "optB88-vdW": [-3.8, -1.1, 0.8], "RPBE": [-9.5, -5.8, -3.2], "range": [5.9, 4.8, 4.1], "range_without_RPBE": [0.2, 0.1, 0.1]}}}, "in_rev-vdW-DF2": {"apart": {"MoOF4*": "Mo to 4 Mo; F to 1 Mo (×3); O to 3 Mo", "Al*": "Al to 4 Mo", "AlF*": "Al to 4 Mo", "MoOF3*": "Mo to 4 Mo; F to 1 Mo (×2); O to 1 Mo"}, "along_the_path": {"before": {"eV_against_the_top_on_the_structures_mesh": -0.07, "parting_Mo1–F3_Å": 2.06, "forming_F3–Al7_Å": 3.0, "bonded": "Mo to 4 Mo; F to 1 Mo (×3); O to 3 Mo; Al to 4 Mo"}, "top": {"eV_against_the_top_on_the_structures_mesh": 0.0, "parting_Mo1–F3_Å": 2.13, "forming_F3–Al7_Å": 2.35, "bonded": "Mo to 4 Mo; F to 1 Mo (×3); O to 3 Mo; Al to 4 Mo"}, "after": {"eV_against_the_top_on_the_structures_mesh": -1.24, "parting_Mo1–F3_Å": 5.09, "forming_F3–Al7_Å": 1.66, "bonded": "Mo to 4 Mo; F to 1 Mo (×2); O to 2 Mo; Al to 4 Mo"}}, "at_the_top": {"bonds_to_the_slab_Å": {"Mo1–Mo(s)": [2.58, 2.85, 2.88, 3.06], "F3–Mo(s)": [2.26], "F4–Mo(s)": [2.13], "F5–Mo(s)": [2.22], "O6–Mo(s)": [2.05, 2.07, 2.2], "Al7–Mo(s)": [2.59, 2.62, 2.83, 3.07]}, "own_bonds_Å": {"Mo1–F2": 1.89, "Mo1–F3": 2.13, "Mo1–F4": 2.02, "Mo1–F5": 2.03, "Mo1–O6": 2.15, "F3–Al7": 2.35}, "bader_charge_e": -1.46, "bader_charges_e": {"Mo1": 1.63, "F2": -0.61, "F3": -0.76, "F4": -0.67, "F5": -0.66, "O6": -1.08, "Al7": 0.69}, "work_function_eV": {"clean": 4.84, "with_it": 5.02}, "d_band_centre_of_the_bonded_atoms_when_clean_eV": -0.21, "largest_move_of_a_slab_atom_Å": 0.22, "wavenumbers_cm-1": "100i 69 88 108 141 170 173 191 212 220 252 263 268 315 322 346 400 444 458 512 603", "structure_Å": "Mo1 0.00 0.00 2.15; F2 -1.23 -0.93 3.25; F3 -1.53 1.46 2.39; F4 1.05 1.73 2.20; F5 1.93 -0.57 2.40; O6 0.26 -1.97 1.34; Al7 -3.46 2.75 2.02; Mo(s) -1.72 1.54 0.14; Mo(s) -0.96 -1.00 -0.03; Mo(s) 1.01 1.67 0.07; Mo(s) 1.89 -0.99 0.22; Mo(s) 0.08 -3.57 0.08; Mo(s) -2.64 4.20 -0.01; Mo(s) -4.50 1.51 -0.01; Mo(s) -5.37 4.14 0.05"}}, "run_times": ["a search for a fragment's poses with the learned potential PET-MAD (70 atoms): 1,180 s on 16 vCPUs (AMD EPYC).", "a search for a step's saddles with the learned potential PET-MAD (71 atoms): 983 s on 16 vCPUs (AMD EPYC).", "rev-vdW-DF2 search for a saddle and its ends in our DFT code, with the learned potential PET-MAD choosing the steps, 2 runs (71 atoms): 318 to 1,003 s each on 16 vCPUs (AMD EPYC).", "rev-vdW-DF2 relaxation of a slab in our DFT code (64 atoms): 29 s on 16 vCPUs (AMD EPYC).", "rev-vdW-DF2 single point on a slab in our DFT code, with a search for lower electronic states, 3 runs (64 to 71 atoms): 19 to 454 s each on 16 vCPUs (AMD EPYC).", "r²SCAN+rVV10 single point on a slab in our DFT code, with a search for lower electronic states, 2 runs (64 to 71 atoms): 123 to 395 s each on 16 vCPUs (AMD EPYC).", "optB88-vdW single point on a slab in our DFT code, with a search for lower electronic states, 2 runs (64 to 71 atoms): 37 to 44 s each on 16 vCPUs (AMD EPYC).", "RPBE single point on a slab in our DFT code, with a search for lower electronic states, 2 runs (64 to 71 atoms): 32 to 39 s each on 16 vCPUs (AMD EPYC).", "searches for saddles and their ends with a learned potential, and not DFT (71 atoms): 21 s on one shared H100.", "rev-vdW-DF2 force constants of an adsorbate by finite differences in our DFT code, 2 runs (71 atoms): 217 to 777 s each on 16 vCPUs (AMD EPYC, Intel Xeon)."]}